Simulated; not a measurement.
{"formula": "Sr2CaF7", "space_group": "C2/m", "property": "orbital make-up of the electronic states", "method": {"name": "r²SCAN, with Löwdin's projections of the states", "program": "our DFT code", "known_error": "In our tests on 61 crystals, our DFT code and VASP agreed within 0.05 eV on a centre and 1 point on a share nine times in ten, but another choice of orbitals often changes a share by 10 to 60% of itself, and typically moves a centre by 0.1 eV, or by 0.3 for an early metal's d and 0.7 for a metal's p."}, "notes": ["Our DFT code projects the states on free atoms' orbitals, made orthogonal by Löwdin's method, and our own script averages over energy, so counts and shares are approximate.", "A shell's centre is the mean energy of the middle 80% of its filled states, over all its element's atoms, and its marks are the means around their 10% and 90% points. Its count includes its share of the bonds, so a formally empty shell has one too.", "What a shell has below the lowest energy that is counted, as in the 2s bands of N, O and F, is left out, so its count can be short.", "Energies are from the valence-band top, and states are counted down to −12 eV. A shell may have gaps between its marks, so its centre is a mean and needn't be a level. Weight in a distant band can pull a mark far out, and the centre too.", "The shares of the highest filled and the lowest empty state are means over any states that are degenerate with them. Those within 0.3 eV can differ, since a flatter band nearby can outweigh that state.", "The rest of the states lies in shells that aren't named, such as most elements' outer s, or in no orbital, as between the atoms. Most metals' empty p shells aren't projected on, so their neighbours' counts and shares take in part of that weight.", "The empty d shells of Sr and Ca are projected on for the shares, and not for the counts.", "The d shells of Sr and Ca are wide enough to take in part of the neighbours' states, so their weight in the filled states can be too high.", "The remaining notes are on the crystal's structure and ground state.", "Where the moments lie on non-metals, the gap in r²SCAN can be far narrower than a hybrid functional's.", "r²SCAN can choose the wrong magnetic order, or give one to a crystal that really has none."], "caution": "The crystal's structure or ground state is in some doubt; see the notes after the results.", "values": {"filled_shells": {"F 2p": {"electrons_per_atom": 5.7, "centre_eV": -1.33, "lower_mark_eV": -2.8, "upper_mark_eV": -0.2}}, "shares_within_0.3_eV_of_the_valence_band_top_percent": {"F 2p": 97, "Ca 3d": 1, "Sr 4d": 1, "the rest": 1}, "shares_within_0.3_eV_of_the_conduction_band_bottom_percent": {"F 2p": 98, "Sr 4d": 1, "the rest": 1}, "shares_of_the_highest_filled_state_percent": {"F 2p": 99, "Sr 4d": 1, "the rest": 1}, "shares_of_the_lowest_empty_state_percent": {"F 2p": 98, "Sr 4d": 1, "the rest": 1}, "other_spins_edge_below_the_valence_band_top_eV": 0.02, "other_spins_edge_above_the_conduction_band_bottom_eV": 7.73, "top_and_bottom_have_opposite_spins": false}, "structure": {"cell": {"a": 7.019, "b": 4.021, "c": 9.998, "beta": 92.13}, "sites": [["Sr", "4i", 0.3182, 0, 0.6769], ["Ca", "2a", 0, 0, 0], ["F", "2c", 0, 0, 0.5], ["F", "4i", 0.0111, 0, 0.2298], ["F", "4i", 0.3297, 0, 0.927], ["F", "4i", 0.3533, 0, 0.4076]], "relaxed_in": "r²SCAN", "starting_structure": "a calculated one from the Alexandria database"}, "ground_state": {"method": "r²SCAN", "program": "our DFT code", "energy_above_hull_meV_per_atom": 65, "magnetic_order": "ferromagnetic", "kind_of_order_is_decided_in_this_method": false}, "notes_on_the_results": {"notes": ["The remaining notes are on the crystal's structure and ground state.", "The crystal's relaxation began in space group R-3m with 10 atoms in the primitive cell, and didn't keep that symmetry.", "The magnetic order is undecided, since the lowest states are too close to rank with confidence."]}, "run_times": {"this_property": ["Our DFT code, r²SCAN single point with density of states, 2 runs (20 atoms, 320 k-points, 1,764-point k-mesh for the density of states, spin-polarised): 2.9 to 3.0 min each on 16 vCPUs (AMD EPYC).", "Of these, the runs added for the analysis of the shells (methods run: r²SCAN) used 46 vCPU-minutes.", "Of these, the runs added for the analysis of the band edges (methods run: r²SCAN) used 48 vCPU-minutes.", "A calculation may also rest on runs that weren't added for it."]}}